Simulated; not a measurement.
{"formula": "La4GeTeS2", "space_group": "P2/m", "property": "Bader charges", "method": {"name": "r²SCAN+rVV10, with Bader's analysis of the density", "program": "our DFT code", "known_error": "In our tests on over 100 crystals, our DFT code's and VASP's mean charges of an element differed by 0.01 e in the median, and by about 0.3 e at most, in perchlorates, where our DFT code's match a calculation with all the electrons."}, "notes": ["Sites are numbered by element in the order of the structure's list, and are given only where an element's atoms differ by 0.05 e or more.", "A Bader charge is not an oxidation state: in a salt it's usually smaller, and in an alloy it also counts how the atoms share the space.", "Our own script averages the atoms' charges, and gives any maximum of the density on a bond between two like atoms of a non-metal or metalloid to those atoms.", "Electrons between the atoms, as in an electride, count as an atom's unless the density has a maximum there.", "The values leave out spin–orbit coupling."], "values": {"mean_charges_e": {"La": 1.57, "Ge": -1.88, "Te": -1.37, "S": -1.52}, "charges_of_unlike_sites_e": {"S1": -1.55, "S2": -1.48}, "mean_basin_volumes_Å3": {"La": 23.6, "Ge": 36.2, "Te": 39.7, "S": 29.9}}, "structure": {"cell": {"a": 7.419, "b": 4.331, "c": 7.585, "beta": 109.36}, "sites": [["La", "2m", 0.2686, 0, 0.7708], ["La", "2n", 0.2577, 0.5, 0.2403], ["Ge", "1a", 0, 0, 0], ["Te", "1f", 0, 0.5, 0.5], ["S", "1e", 0.5, 0.5, 0], ["S", "1g", 0.5, 0, 0.5]], "relaxed_in": "r²SCAN+rVV10", "starting_structure": "a calculated one from the Alexandria database"}, "ground_state": {"method": "r²SCAN+rVV10", "program": "our DFT code", "energy_above_hull_meV_per_atom": 46, "magnetic_order": "none"}, "run_times": {"this_property": ["Our DFT code, r²SCAN+rVV10 single point with Bader charges (8 atoms, 384 k-points): 16 s on 16 vCPUs (AMD EPYC)."]}}